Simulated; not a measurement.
{"formula": "SrCuO2(O2)", "space_group": "P-1", "property": "band gap", "method": {"name": "HSE06, without phonons or spin–orbit coupling", "program": "dft", "known_error": "We have no test on such magnets, and in our tests on 44 magnetic insulators of 3d metals HSE06 missed the measured gap by 0.7 eV on average."}, "notes": ["HSE06's band edges were sought on its k-mesh, at points where the ground state's bands lie at or near their edges, and where its own levels pointed to a narrower gap. So a place that symmetry doesn't fix is usually taken from those bands, and is only rough.", "Coordinates of k are in the reciprocal axes of the conventional cell.", "The remaining notes are on the crystal's structure and ground state.", "r²SCAN can choose the wrong magnetic order, or give one to a crystal that really has none."], "caution": "The crystal's structure or ground state is in some doubt; see the notes after the results.", "values": {"band_gap_eV": 2.75, "gap_type": "indirect", "valence_top_at": "near k = (−0.12, 0.25, 0.54)", "conduction_bottom_at": "zone-boundary point k = (0, 0.5, 0)", "least_direct_gap_eV": 2.84, "least_direct_gap_at": "Γ", "sizes_of_the_largest_moments_within_atomic_spheres_μB": {"O": 0.34}}, "structure": {"cell": {"a": 4.476, "b": 5.661, "c": 6.469, "alpha": 76.23, "beta": 87.42, "gamma": 86}, "sites": [["Sr", "2i", 0.217, 0.0728, 0.2131], ["Cu", "2i", 0.1937, 0.3979, 0.655], ["O", "2i", 0.0692, 0.707, 0.5089], ["O", "2i", 0.269, 0.1007, 0.8158], ["O", "2i", 0.2882, 0.5942, 0.1216], ["O", "2i", 0.4896, 0.5389, 0.7782]], "relaxed_in": "r²SCAN", "starting_structure": "a calculated one from the Alexandria database"}, "ground_state": {"method": "r²SCAN", "program": "dft", "energy_above_hull_meV_per_atom": 91, "band_gap_eV": 1.0, "magnetic_order": "antiferromagnetic"}, "notes_on_the_results": {"notes": ["The remaining notes are on the crystal's structure and ground state.", "Against the structure on which the magnetic orders were first compared, the lowest one's relaxation strains the crystal by up to 3.5% and shifts atoms by up to 0.12 Å."]}, "run_times": {"this_property": ["HSE06 single point with band energies (12 atoms, 48 k-points, bands at 7 k-points, spin-polarised): 59 s on 16 vCPUs (AMD EPYC)."]}}